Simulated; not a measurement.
{"material": "amorphous SiO₂/largely crystalline HfO₂ with an oxide layer of 50% Ba and 50% Nb", "family": "dipole layers between amorphous silica and largely crystalline hafnia", "design": {"dopant": "Ba", "codopant": "Nb", "share": 50}, "added_cations_1e14_per_cm2": {"Ba": 3.63, "Nb": 3.63}, "method": "Learned potentials made this structure. NEP89 quenched the two films, and PET-MAD relaxed them, and then, with every mass set to 25 u, melted the middle of the stack at 5000 K, held it at 3200 K for 4.5 ps, cooled it to 1400 K in 9 ps and then to 100 K, and relaxed it. r²SCAN at 500 eV (PAW, Γ point, dipole correction) then relaxed it for up to 12 steps, towards 0.12 eV/Å. Atoms tagged 0 stayed where the potentials put them, and those tagged 2 moved as one body. The undoped stacks' and crystalline oxides' values were calculated beforehand in the DFT code, with the same PAW files. A threshold shift is the vacuum step of a blank, which is the same stack with a layer of HfO₂, less this stack's.", "check_against_measurements": "This method missed its check: for six elements, differences between mean shifts were 0.32 V off, where 0.25 was allowed and predicting no change gives 0.44. That supports a large change's direction, and not its size. The other quantities are unchecked. No measured shift was compared for Ba. No measured shift was compared for Nb.", "limits": "There is no silicon channel, gate metal or fixed charge, and the layer was put at the interface by hand. The potentials have no explicit long-range electrostatics. PET-MAD's energies favour large dipoles more than r²SCAN's do, so it probably exaggerates differences between layers. The slab's free faces can set its gap. The melt's height is fixed by an assumed volume for each oxide, which the added thickness mostly repeats.", "note": "This is one small glass. Its step scatters from glass to glass by 0.6 to 1.2 V, depending on the layer, so only the mean of many is a prediction. A state's shares are as the DFT code divides it among the atoms, and another division would give other shares.", "zero_of_the_shifts": "The blank only adds HfO₂ to HfO₂, which should shift nothing, yet its vacuum step lies 0.26 ± 0.05 V from that of the stack with no layer, for an unknown cause. So the zero of these shifts is unsure by about that much, and those from the blank were mostly more negative than the measured ones.", "threshold_shift_of_all_cells_V": {"mean": -0.804, "standard_error": 0.074, "cells": 128, "mean_from_the_stack_with_no_layer": -0.539}, "r2SCAN": {"vacuum_step_hafnia_less_silica_eV": 0.027, "slab_gap_eV": 2.853, "highest_filled_state_shares": {"O": 0.95, "Si": 0.0, "Hf": 0.05, "Ba": 0.0, "Nb": 0.0}, "lowest_empty_state_shares": {"O": 0.33, "Si": 0.02, "Hf": 0.05, "Ba": 0.01, "Nb": 0.59}, "threshold_shift_V": -1.635, "largest_force_left_eV_per_angstrom": 1.051, "dopants": {"Ba": {"effective_coordination_number": 4.89, "oxygen_bond_angstrom": 2.641, "share_of_its_oxygens_on_Si": 0.56, "share_of_its_oxygens_on_Hf": 0.28}, "Nb": {"effective_coordination_number": 4.63, "oxygen_bond_angstrom": 1.925, "share_of_its_oxygens_on_Si": 0.2, "share_of_its_oxygens_on_Hf": 0.6}}, "Si_O_Si_bridges": 43, "oxygens_on_one_Si": 10, "O_O_bonds": 0}, "structure_from_the_learned_potentials": {"cell_angstrom": [10.5, 10.5, 30.0], "elements": "O O O Si O Si O Si O O O Si Si O Si O Si O O Si O O O Si Si O O O Si Si O Si O Si O Si O Si O Si O O Si O Si O O O O Si O O O O O O O O O O Si O Si O Si O O O O O Si O Hf Hf O Hf O O O O O O Hf O Hf Hf O Hf O Hf O O O O O Hf Hf Hf O O Hf O Hf O O O O Hf Hf O O O Hf O O O Hf O O Hf O O O Hf O O O O O O Hf O Hf O O O Hf O O Hf O O Hf O Ba O O O O Ba O Nb O Ba Ba O O Nb Nb Nb O O O O O O", "tags": "1110100110100011111010010000001110010101011001001011010100111100100011102221121221221211112211121112121211212121221211222122212121112122121212211111111111111111111111", "positions_angstrom": [[2.636, 5.721, 10.048], [5.909, 0.591, 12.313], [4.642, 0.236, 10.026], [3.048, 6.274, 8.62], [5.729, 5.793, 10.014], [3.704, 4.766, 6.154], [3.866, 1.414, 7.665], [4.816, 10.118, 11.561], [7.234, 10.413, 14.495], [5.513, 8.206, 5.54], [7.428, 6.674, 11.776], [8.765, 9.824, 6.472], [5.03, 0.634, 8.482], [2.208, 0.648, 5.716], [2.125, 9.104, 11.895], [8.639, 1.022, 12.469], [5.654, 7.193, 9.136], [2.593, 7.572, 11.809], [8.246, 1.699, 10.031], [8.962, 6.721, 6.664], [4.132, 6.454, 16.856], [8.94, 5.704, 7.943], [10.147, 10.12, 5.628], [2.037, 6.041, 11.523], [7.987, 1.631, 8.459], [7.657, 6.452, 5.693], [0.04, 3.918, 9.101], [5.44, 9.821, 7.59], [5.764, 9.775, 5.983], [8.961, 4.293, 8.74], [3.368, 10.144, 12.296], [6.868, 8.147, 11.43], [1.08, 1.468, 9.031], [3.611, 1.467, 6.064], [2.461, 5.691, 5.552], [5.144, 6.754, 15.565], [8.666, 0.412, 7.662], [9.366, 1.124, 11.028], [1.766, 6.825, 7.798], [0.861, 10.385, 9.28], [6.324, 6.992, 7.737], [8.146, 4.636, 10.1], [3.094, 5.478, 14.091], [6.371, 1.542, 8.532], [6.106, 6.777, 6.132], [1.094, 9.122, 13.184], [8.414, 3.063, 7.81], [5.112, 5.533, 5.728], [1.796, 9.589, 10.362], [1.471, 6.856, 6.189], [6.68, 8.253, 9.818], [9.969, 10.343, 10.204], [4.819, 0.511, 5.388], [0.51, 5.873, 11.827], [8.879, 8.308, 7.069], [6.547, 4.221, 12.078], [3.632, 4.993, 7.775], [3.628, 3.132, 5.742], [6.627, 2.636, 15.648], [10.431, 2.319, 11.24], [7.414, 0.069, 12.948], [2.89, 8.397, 18.416], [1.202, 9.896, 6.134], [1.726, 8.403, 5.655], [6.956, 5.291, 11.016], [1.096, 9.805, 7.739], [4.09, 7.516, 8.818], [7.354, 10.024, 5.656], [0.116, 2.835, 14.577], [2.261, 3.207, 10.572], [0.892, 2.811, 9.971], [10.402, 6.494, 5.922], [4.189, 9.471, 24.178], [9.446, 9.466, 24.19], [5.336, 0.718, 24.612], [2.767, 9.388, 20.308], [2.059, 0.73, 20.91], [0.409, 2.466, 22.794], [1.975, 7.58, 20.862], [5.661, 5.97, 22.793], [5.332, 4.221, 24.607], [4.552, 1.938, 19.721], [4.185, 5.967, 24.177], [8.192, 2.466, 22.607], [5.99, 0.533, 19.225], [1.527, 0.718, 23.076], [6.814, 4.012, 20.967], [0.808, 7.72, 18.457], [1.549, 4.324, 20.902], [8.109, 6.468, 19.533], [0.412, 9.468, 22.795], [8.187, 5.97, 22.606], [4.727, 9.468, 19.912], [9.536, 0.927, 20.509], [4.217, 4.292, 21.167], [1.521, 7.717, 23.072], [0.31, 4.44, 19.152], [2.884, 2.621, 20.532], [7.326, 7.804, 20.911], [2.895, 0.723, 24.551], [3.119, 4.729, 17.152], [0.089, 7.712, 24.605], [5.498, 3.851, 19.444], [5.331, 7.718, 24.609], [1.704, 6.275, 14.547], [7.792, 10.15, 18.772], [8.15, 0.718, 24.569], [4.926, 8.2, 18.123], [4.186, 2.467, 24.18], [5.328, 10.178, 17.524], [2.934, 5.964, 22.588], [9.24, 4.614, 20.379], [1.523, 4.216, 23.073], [2.94, 9.479, 22.59], [5.336, 8.598, 11.821], [5.667, 9.471, 22.798], [8.322, 2.734, 20.389], [6.86, 7.502, 18.301], [2.892, 4.219, 24.546], [9.443, 2.464, 24.19], [0.406, 5.965, 22.79], [7.032, 4.922, 18.442], [8.146, 7.719, 24.563], [6.777, 4.219, 23.089], [0.088, 4.215, 24.608], [5.55, 8.245, 15.933], [2.939, 2.466, 22.589], [4.97, 3.809, 17.296], [2.892, 7.72, 24.541], [9.882, 6.087, 18.321], [8.441, 9.533, 20.539], [3.408, 4.18, 19.067], [9.441, 5.964, 24.189], [6.979, 0.632, 21.017], [8.145, 4.217, 24.563], [8.195, 9.476, 22.607], [0.23, 1.029, 18.913], [0.093, 0.715, 24.61], [0.55, 8.222, 16.44], [6.781, 0.719, 23.093], [0.977, 9.686, 19.119], [5.666, 2.468, 22.799], [6.776, 7.719, 23.09], [10.33, 1.083, 16.894], [8.084, 8.974, 16.481], [3.288, 4.288, 15.143], [1.902, 5.953, 18.745], [1.528, 2.477, 19.051], [2.973, 5.084, 12.532], [4.989, 0.811, 15.327], [9.561, 8.085, 19.613], [6.849, 4.152, 16.578], [6.375, 5.673, 15.533], [9.341, 4.5, 13.056], [4.54, 3.247, 10.814], [8.766, 4.1, 16.196], [9.468, 7.294, 14.344], [10.254, 2.9, 16.297], [0.615, 7.808, 14.588], [3.144, 5.775, 20.483], [4.551, 6.595, 19.686], [4.291, 6.576, 14.206], [1.115, 4.043, 17.025], [7.824, 9.211, 12.125], [9.583, 2.848, 18.638], [6.91, 2.375, 18.909]]}, "structure_after_r2SCAN": {"cell_angstrom": [10.5, 10.5, 30.0], "elements": "O O O Si O Si O Si O O O Si Si O Si O Si O O Si O O O Si Si O O O Si Si O Si O Si O Si O Si O Si O O Si O Si O O O O Si O O O O O O O O O O Si O Si O Si O O O O O Si O Hf Hf O Hf O O O O O O Hf O Hf Hf O Hf O Hf O O O O O Hf Hf Hf O O Hf O Hf O O O O Hf Hf O O O Hf O O O Hf O O Hf O O O Hf O O O O O O Hf O Hf O O O Hf O O Hf O O Hf O Ba O O O O Ba O Nb O Ba Ba O O Nb Nb Nb O O O O O O", "tags": "1110100110100011111010010000001110010101011001001011010100111100100011102221121221221211112211121112121211212121221211222122212121112122121212211111111111111111111111", "positions_angstrom": [[2.389, 5.898, 10.041], [6.15, 0.605, 12.232], [4.742, 0.18, 10.022], [3.048, 6.274, 8.62], [5.69, 5.782, 9.995], [3.704, 4.766, 6.154], [3.866, 1.414, 7.665], [5.01, 10.147, 11.55], [7.505, 10.472, 14.406], [5.513, 8.206, 5.54], [7.431, 6.576, 11.752], [8.765, 9.824, 6.472], [5.03, 0.634, 8.482], [2.208, 0.648, 5.716], [2.331, 9.334, 11.833], [8.873, 0.976, 12.401], [5.653, 7.176, 9.138], [2.96, 7.853, 11.686], [8.356, 1.705, 10.01], [8.962, 6.721, 6.664], [4.855, 6.467, 16.622], [8.94, 5.704, 7.943], [10.147, 10.12, 5.628], [2.295, 6.358, 11.59], [7.987, 1.631, 8.459], [7.657, 6.452, 5.693], [0.04, 3.918, 9.101], [5.44, 9.821, 7.59], [5.764, 9.775, 5.983], [8.961, 4.293, 8.74], [3.57, 10.356, 12.302], [6.943, 8.085, 11.444], [1.145, 1.538, 8.892], [3.611, 1.467, 6.064], [2.461, 5.691, 5.552], [5.853, 6.79, 15.336], [8.666, 0.412, 7.662], [9.534, 1.159, 10.954], [1.766, 6.825, 7.798], [0.967, 10.47, 9.223], [6.324, 6.992, 7.737], [8.132, 4.604, 10.102], [3.673, 5.66, 13.983], [6.371, 1.542, 8.532], [6.106, 6.777, 6.132], [1.239, 9.23, 13.032], [8.414, 3.063, 7.81], [5.112, 5.533, 5.728], [1.995, 9.83, 10.318], [1.471, 6.856, 6.189], [6.685, 8.216, 9.84], [10.099, 10.363, 10.138], [4.819, 0.511, 5.388], [0.894, 6.429, 12.422], [8.879, 8.308, 7.069], [6.438, 4.127, 12.016], [3.632, 4.993, 7.775], [3.628, 3.132, 5.742], [7.237, 2.83, 15.095], [10.629, 2.328, 11.159], [7.636, 0.041, 12.858], [3.6, 8.597, 18.072], [1.202, 9.896, 6.134], [1.726, 8.403, 5.655], [6.878, 5.201, 10.972], [1.096, 9.805, 7.739], [4.09, 7.516, 8.818], [7.354, 10.024, 5.656], [0.736, 3.096, 14.272], [2.44, 3.278, 10.372], [1.034, 2.861, 9.862], [10.402, 6.494, 5.922], [4.923, 9.751, 23.848], [10.18, 9.746, 23.86], [6.07, 0.998, 24.282], [3.472, 9.626, 19.963], [2.727, 1.022, 20.49], [1.144, 2.746, 22.464], [2.693, 7.839, 20.542], [6.396, 6.25, 22.463], [6.066, 4.501, 24.278], [5.312, 2.204, 19.448], [4.919, 6.247, 23.848], [8.926, 2.746, 22.277], [6.709, 0.775, 18.909], [2.261, 0.998, 22.746], [7.56, 4.21, 20.651], [1.507, 7.953, 18.07], [2.271, 4.584, 20.564], [8.814, 6.692, 19.24], [1.147, 9.748, 22.465], [8.921, 6.25, 22.277], [5.426, 9.745, 19.581], [10.322, 1.129, 20.222], [4.948, 4.567, 20.902], [2.256, 7.997, 22.742], [0.992, 4.704, 18.837], [3.647, 2.926, 20.21], [8.065, 8.075, 20.589], [3.63, 1.003, 24.221], [3.747, 4.824, 16.885], [0.823, 7.992, 24.276], [6.25, 4.11, 19.184], [6.066, 7.998, 24.279], [2.435, 6.466, 14.677], [8.501, 10.409, 18.475], [8.884, 0.998, 24.239], [5.646, 8.39, 17.818], [4.92, 2.747, 23.85], [6.068, 10.366, 17.214], [3.669, 6.244, 22.259], [9.915, 4.83, 20.031], [2.257, 4.496, 22.743], [3.675, 9.759, 22.26], [5.467, 8.638, 11.904], [6.401, 9.751, 22.469], [9.044, 2.888, 20.064], [7.57, 7.755, 18.028], [3.626, 4.499, 24.216], [10.178, 2.744, 23.86], [1.141, 6.245, 22.46], [7.619, 5.216, 18.144], [8.881, 7.999, 24.234], [7.511, 4.499, 22.759], [0.823, 4.495, 24.278], [6.227, 8.288, 15.699], [3.673, 2.746, 22.26], [5.58, 3.769, 16.972], [3.627, 8.0, 24.211], [10.561, 6.324, 18.008], [9.198, 9.774, 20.21], [4.227, 4.534, 18.796], [10.175, 6.244, 23.859], [7.744, 0.985, 20.664], [8.88, 4.497, 24.233], [8.93, 9.756, 22.278], [1.129, 1.297, 18.712], [0.827, 0.995, 24.28], [1.096, 8.375, 16.078], [7.515, 0.999, 22.763], [1.722, 9.898, 18.762], [6.4, 2.748, 22.47], [7.51, 7.999, 22.76], [11.289, 1.296, 16.648], [8.747, 9.181, 16.238], [3.929, 4.31, 14.82], [2.592, 6.171, 18.419], [2.408, 2.808, 18.618], [3.324, 5.368, 12.418], [5.403, 1.08, 15.256], [10.285, 8.341, 19.26], [7.422, 4.125, 16.343], [7.065, 5.688, 15.267], [9.368, 4.687, 13.192], [4.222, 2.986, 11.834], [9.36, 4.069, 16.027], [9.815, 7.16, 14.412], [10.975, 3.054, 16.023], [0.988, 7.703, 14.284], [3.864, 6.065, 20.182], [5.258, 6.944, 19.46], [4.979, 6.617, 13.979], [1.729, 4.322, 16.693], [7.972, 9.135, 12.068], [10.382, 2.999, 18.402], [7.644, 2.645, 18.457]]}, "run_times": ["melt and quench of 2 cells with the learned potential PET-MAD, 64 runs (166 atoms): 2,887 to 5,037 s each on 4 vCPUs (AMD EPYC, Intel Xeon).", "r²SCAN relaxation, 128 runs (166 atoms): 111 to 1,310 s each on 16 vCPUs (AMD EPYC, Intel Xeon).", "HSE06 single point, 4 runs (166 atoms): 377 to 458 s each on 16 vCPUs (AMD EPYC)."]}